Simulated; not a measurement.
{"title": "On bare NiO(100), one Ni atom takes 1 CH₃COO", "sort": "removal by an acid", "process": "A model of a step in thermal atomic layer etching. Materials and reagents are varied systematically, so this pair needn't be a known or workable etch.", "surface": "bare NiO(100). The reacting atom is one of the top Ni atoms, chosen for its low coordination. It starts with 5 O as neighbours.", "notation": "Each energy is that of its equation's right side less the left, so it's negative where energy is released. What isn't in square brackets is a gas.", "series": [{"series": "On oxides, a metal atom takes 1 CH₃COO", "what_changes": "the surface", "here": "bare NiO(100)"}, {"series": "On the (100) face of a rock-salt oxide, a metal atom takes 1 CH₃COO", "what_changes": "the compound", "here": "NiO"}, {"series": "On bare NiO(100), one Ni atom takes 1 of an anionic ligand", "what_changes": "the ligand", "here": "CH₃COO"}, {"series": "On bare NiO(100), one Ni atom takes one CH₃COO after another", "what_changes": "their number", "here": 1}], "method": {"slab": "The slab was cut from the crystal, at r²SCAN+rVV10's lattice, as a stoichiometric and nonpolar one whose ending the learned potential PET-MAD chose. Both its sides were relaxed in r²SCAN+rVV10 before its lowest atoms were held. Its ions start in high spin, in an antiferromagnetic order. The searches for lower electronic states keep that order, and no Hubbard U is used. For this record DFT relaxed all but the 64 held atoms of the slab's 160 (Ni₈₀O₈₀), in a periodic cell of 11.75 by 12.08 Å at 76° (1.38 nm²) that is 27.5 Å high.", "dft": "Plane-wave PAW DFT in our DFT code, with a cutoff of 570 eV (around which the plane waves fade out), the Γ point alone, Gaussian smearing of 0.02 eV and a dipole correction. Each gas is one molecule in a box, at the same cutoff. Structures were converged on r²SCAN+rVV10's own forces, to 0.03 eV/Å unless a doubt says otherwise, by our optimiser, in which a learned potential only chooses the next point. Each energy is then a single point with a search for lower electronic states, magnetic ones included. The values in HSE06-D3(BJ), rev-vdW-DF2, RPBE and ωB97M-V are such single points on r²SCAN+rVV10's structures, and not those methods' own minima or saddles. RPBE has no dispersion term, so can put a state that dispersion binds, as it does a large adsorbed molecule, far too high.", "search": "Each changed surface was searched with the potential PET-MAD-S 1.6, learned from r²SCAN without spin, with D3(BJ) added, in 432 relaxations from random starts, short hot dynamics, ligands placed anew, hops of anions and hops of protons. That potential was shown Mg in place of Ni, and Zn for the reacting atom. The lowest forms were then annealed and ranked again by a second learned potential, for further starts. Only forms in which every ligand is whole and bonded to the reacting atom, and no other metal atom has moved by over 1.6 Å, were counted. Those counts include a deeper search, from new starts and with more moves of anions, for the surface with 1 CH₃COO on its Ni atom and 1 H on its O atoms. Molecules' shapes and spins were searched with the learned potential OrbMol-v2. DFT relaxed the lowest one or few of each, and its own lowest is given. A lower form may exist."}, "known_errors": ["This sort missed our check against whether acetylacetone etches oxide powders continuously, a little or not at all, which tests only an order. Over 9 cases, the energy of an atom's whole removal from one flat face in r²SCAN+rVV10 put 7 of 20 like pairs (35%) in the measured order, where the mark was 75% and chance gives 50%. So these energies alone don't tell which oxides an acid etches. No other acid was tested. Split afterwards, 4 of 6 pairs of one valence were right, but only 3 of the other 14. The likely reason is that these energies lack the entropy of the gas that is used up, and so favour a metal that takes more ligands.", "A search with twice the effort and another seed led DFT to a form of one of the changed surfaces over 0.1 eV lower in 11 of 46 repeated cases (by up to 1.33 eV). Those repeats were made without any deeper search. On halides, slabs with 1.5 to 2.1 times the atoms changed 12 cases' energies by 0.076 eV on average (2.1% of their mean size), and by at most 0.22. VASP, on the same structures and where it found the same total moments, changed 26 cases' energies by 0.035 eV on average (1.3% of their mean size), and by at most 0.18. A finer k-mesh changed 24 cases' energies by 0.007 eV on average (0.2% of their mean size), and by at most 0.08.", "With two or more ligands on the atom, one search alone can miss a far lower form. ", "Molecules and crystals passed our check of the changes between like cases, against measured or tabulated enthalpies, which include the vibrations that these energies lack. r²SCAN+rVV10's mean errors, with their shares of the enthalpies' mean size, were 0.17 eV (5%) for 19 sublimations of halides, 0.10 eV (9%) for 13 gaseous dimers and adducts, 0.31 eV (33%) for 9 gas reactions that each exchange two to four F for Cl (half of it from InF₃ alone) and 0.33 eV (35%) for 4 reactions that form gaseous acetylacetonates. In the first two groups its values mostly lie above the enthalpies. On r²SCAN+rVV10's structures the four shares were 4, 8, 50 and 52% in HSE06-D3(BJ); 11, 10, 39 and 46% in rev-vdW-DF2; 43, 42, 41 and 53% in RPBE; 4, 5, 35 and 24% in ωB97M-V.", "Energies are electronic ones, extrapolated to no smearing, with no zero-point, thermal or entropy terms and no spin–orbit coupling. They hold for this slab and coverage, and the slab's size wasn't varied for this case.", "These are differences between minima. No barrier was calculated, nor any decomposition of the ligands, and each gas is the one written molecule, though some would condense or form larger ones."], "values": [{"quantity": "energy to take up the last ligand from its acid", "definition": "[the starting surface] + CH₃COOH → [the surface with 1 CH₃COO on its Ni atom and 1 H on its O atoms]", "eV": {"r²SCAN+rVV10": -1.45, "HSE06-D3(BJ)": -1.32, "rev-vdW-DF2": -1.25, "RPBE": -0.47, "ωB97M-V": -1.35}, "agreement": "The 4 methods with dispersion agree on the sign, and span 0.20 eV, or 14% of r²SCAN+rVV10's value. RPBE, without dispersion, has the same sign as r²SCAN+rVV10."}], "notes": ["HSE06-D3(BJ)'s values are less sure, since the program warned of the starting surface and the surface with 1 CH₃COO on its Ni atom and 1 H on its O atoms (dispersion reference change).", "D3's coefficients for Ni switch near these structures, by a step of about 0.07 eV for each such atom, so HSE06-D3(BJ)'s values, and any that build on them, are less sure."], "states": {"about": "All of these are r²SCAN+rVV10's, unless a key names another method. An atom's number is its place in the cell, and a bonded neighbour is any atom within about 1.3 times the sum of the covalent radii. Atoms' moments are Hirshfeld's. A slab's gap and edges are those of the whole thin slab at its k-points, surface states and underside included, so they aren't the material's own. The dipole is the whole cell's, and is positive where its positive end is on top. Numbers differ from state to state. Positions are those of the reacting atom, its ligands and their bonded neighbours, or of the atoms around a vacancy, with the vacuum along +z.", "each": [{"state": "the starting surface", "formula": "Ni₈₀O₈₀", "bonded_neighbours_Å": {"Ni76": "O123 2.05, O131 2.07, O142 2.07, O139 2.08, O138 2.08"}, "bonds_that_tie_it_to_the_surface_Å": {"Ni76": [2.05, 2.07, 2.07, 2.08, 2.08]}, "bader_charges_e": {"Ni76": 1.24}, "moments_muB": {"cell": 0.0, "Ni76": -1.6, "sizes on the other Ni": "1.55 to 1.60"}, "gap_eV": {"r²SCAN+rVV10": 1.92, "HSE06-D3(BJ)": 3.71}, "band_edges_from_the_vacuum_eV": {"r²SCAN+rVV10": {"highest_filled": -4.81, "lowest_empty": -2.89}, "HSE06-D3(BJ)": {"highest_filled": -5.58, "lowest_empty": -1.87}}, "dipole_e_Å": 0.0, "positions_Å": "Ni76 4.41 7.27 14.25; O123 4.41 7.30 12.20; O131 2.94 5.81 14.26; O138 2.94 8.74 14.26; O139 5.88 8.74 14.26; O142 5.88 5.81 14.26"}, {"state": "the surface with 1 CH₃COO on its Ni atom and 1 H on its O atoms", "formula": "Ni₈₀C₂H₄O₈₂", "other_starts_relaxed_by_dft_lie_higher_by_eV": [0.01, 0.04], "bonded_neighbours_Å": {"Ni76": "O161 1.99, O142 2.11, O131 2.12, O139 2.13, O138 2.13, O123 2.19", "H168": "O130 0.97"}, "bonds_that_tie_it_to_the_surface_Å": {"Ni76": [2.11, 2.12, 2.13, 2.13, 2.19]}, "ligands'_bonds_to_metal_atoms_Å": ["CH₃COO: O161–Ni76 1.99, O164–Ni54 1.98"], "rise_from_its_starting_place_Å": 0.16, "bader_charges_e": {"Ni76": 1.3, "O161": -1.25, "O164": -1.26, "sum over the ligands": -0.72}, "moments_muB": {"cell": 0.0, "Ni76": -1.61, "sizes on the other Ni": "1.55 to 1.61"}, "gap_eV": {"r²SCAN+rVV10": 1.84, "HSE06-D3(BJ)": 3.68}, "band_edges_from_the_vacuum_eV": {"r²SCAN+rVV10": {"highest_filled": -4.81, "lowest_empty": -2.97}, "HSE06-D3(BJ)": {"highest_filled": -5.67, "lowest_empty": -1.99}}, "dipole_e_Å": -0.03, "positions_Å": "Ni54 4.46 4.47 14.36; Ni76 4.41 7.24 14.41; O123 4.41 7.30 12.22; O130 2.89 2.83 14.61; O131 2.85 5.80 14.20; O138 2.92 8.76 14.26; O139 5.89 8.76 14.26; O142 5.96 5.82 14.19; O161 4.37 6.89 16.37; C162 4.29 5.76 16.91; C163 4.15 5.74 18.42; O164 4.31 4.63 16.33; H165 5.03 6.22 18.86; H166 4.06 4.73 18.80; H167 3.28 6.34 18.71; H168 3.03 3.00 15.56"}, {"state": "CH₃COOH", "formula": "C₂H₄O₂", "bonded_neighbours_Å": {"H1": "O2 0.97"}, "bader_charges_e": {"H1": 0.59, "O5": -1.23}}]}, "run_times": ["r²SCAN+rVV10 relaxation in our DFT code, with the learned potential PET-MAD choosing the steps, 4 runs (160 to 168 atoms): 346 to 1,710 s each on 16 vCPUs (AMD EPYC, Intel Xeon).", "r²SCAN+rVV10 single point in our DFT code, with a search for lower electronic states, 4 runs (160 to 168 atoms): 182 to 418 s each on 16 vCPUs (AMD EPYC, Intel Xeon).", "search for low forms with the learned potential PET-MAD and D3(BJ), 4 runs (161 to 168 atoms): 1,279 to 3,890 s each on 16 vCPUs (AMD EPYC).", "search for low forms with the learned potential PET-MAD and D3(BJ) (160 atoms): 2,071 s on 32 vCPUs (AMD EPYC).", "rev-vdW-DF2 single point in our DFT code, with a search for lower electronic states, 2 runs (160 to 168 atoms): 80 to 267 s each on 16 vCPUs (AMD EPYC).", "RPBE single point in our DFT code, with a search for lower electronic states, 2 runs (160 to 168 atoms): 66 to 221 s each on 16 vCPUs (AMD EPYC, Intel Xeon).", "HSE06-D3(BJ) single point in our DFT code, with a search for lower electronic states (160 atoms): 31 s on one H200.", "ωB97M-V single point in our DFT code, with a search for lower electronic states (160 atoms): 80 s on one H200.", "anneals by molecular dynamics, and relaxations with a learned potential, and not DFT (168 atoms): 87 s on one shared H100.", "HSE06-D3(BJ) single point in our DFT code, with a search for lower electronic states (168 atoms): 38 s on one H100.", "ωB97M-V single point in our DFT code, with a search for lower electronic states (168 atoms): 112 s on one H100.", "search for a molecule's low forms with the learned potential OrbMol-v2 (8 atoms): 14 s on 8 vCPUs (Intel Xeon).", "r²SCAN+rVV10 relaxation of a molecule in our DFT code, with the learned potential OrbMol-v2 choosing the steps (8 atoms): 18 s on 16 vCPUs (AMD EPYC).", "r²SCAN+rVV10 single point of a molecule in our DFT code, with a search for lower electronic states (8 atoms): 40 s on 8 vCPUs (AMD EPYC).", "rev-vdW-DF2 single point of a molecule in our DFT code, with a search for lower electronic states (8 atoms): 25 s on 8 vCPUs (AMD EPYC).", "RPBE single point of a molecule in our DFT code, with a search for lower electronic states (8 atoms): 12 s on 8 vCPUs (AMD EPYC).", "HSE06-D3(BJ) single point of a molecule in our DFT code, with a search for lower electronic states (8 atoms): 28 s on 8 vCPUs (AMD EPYC).", "ωB97M-V single point of a molecule in our DFT code, with a search for lower electronic states (8 atoms): 117 s on 8 vCPUs (AMD EPYC)."]}